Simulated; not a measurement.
{"material": "a (110) superlattice of perovskite SrTiO₃ and SrZrO₃, with 1 and 1 planes of cations in turn, stress-free", "wanted": "its permittivity, soft modes and gap, as a capacitor's dielectric", "series": ["a (110) superlattice of perovskite SrTiO₃ and another oxide, with 1 and 1 planes of cations in turn, stress-free: that oxide changes", "a (hkl) superlattice of perovskite SrTiO₃ and SrZrO₃, with 1 and 1 planes of cations in turn, stress-free: the layers' plane changes", "a (110) superlattice of perovskite SrTiO₃ and SrZrO₃, stress-free: the number of planes of each changes"], "method": "Plane-wave PAW DFT in VASP 6.6.1 (a patched build, r10), at 0 K and without spin, in a neutral periodic cell, Sr₈Ti₄Zr₄O₂₄. It has a cutoff of 600 eV, mostly the GW potentials, a correction for Pulay stress, and 8 k-points, moved a quarter of a step off Γ. The learned potential PET-MAD searched for distortions from 34 shaken starts, and PBEsol relaxed its lowest 3 minima and went on from the lowest. Each functional relaxed the atoms and the lattice itself, and went on downhill wherever a vibration at Γ was unstable, alone or with a strain, whose stiffness was taken from the learned potential. So only distortions with this cell's period were tried. Force constants are by central differences: along all 117 directions in PBEsol, and along the soft and polar ones (21 in r²SCAN+rVV10 and 20 in the LDA) in the others, with PBEsol's between the rest. Optical permittivities and Born charges are by perturbation theory, which VASP doesn't have for meta-GGAs. So each permittivity that is labelled r²SCAN+rVV10 has that functional's structure and forces, but PBEsol's optical part and Born charges on that structure. For fields of 1 MV/cm, the atoms are relaxed at fixed strain under the field's forces on their zero-field Born charges, with the symmetry that the field leaves. Gaps are on a finer mesh through Γ. A hybrid's is for the r²SCAN+rVV10 structure, as PBEsol's gap there plus the hybrid's change from it on a coarse mesh. The dielectric-dependent hybrid is PBE0 with its share of exact exchange set to 1 over PBEsol's mean optical permittivity there.", "definitions": "Permittivities are relative and at fixed strain, for one domain with classical ions at 0 K, and have no part from moving walls, hopping defects or carriers. a, b and c are the conventional axes of the ideal perovskite structure, as this cell deforms them. Where it shears them, values along a, b and c are along the three perpendicular directions that lie nearest to them. A mean is a third of the trace. A numerical range is for every force constant being 0.1 eV/Å² stiffer or softer, and a permittivity is given as over a value where a direction that carries a dipole is too flat to resolve. The permittivity between two fields is the change in electric displacement over the change in field, each applied to the relaxed cell. An axis's soft mode is the lowest transverse vibration that gives at least a tenth of the ions' permittivity along it, or else the one that gives most. Where several give about a tenth, a slight change in the forces can change which that is. A negative frequency is an imaginary one. A polar distortion is one that allows a polarisation which the ions on their ideal sites wouldn't, and may be only a dopant's off-centring. Shifts are from the nearest ideal sites, less the anions' mean shift. Their polarisation has no part from the electrons, and includes that of the atoms that move around a dopant or vacancy, which isn't ferroelectricity. Space groups hold within 0.012 Å, and coordinations are Hoppe's effective ones. A cell's framework is the bonds of the cations on Ti's sites, up to 1.3 times each one's mean length. The cell counts as its phase while it keeps most of the ideal framework's bonds, gains few others, and keeps roughly its shape, so it may be tilted, distorted, or rebuilt around a dopant.", "known_errors": ["Against measurements, where the first method is judged by marks that were set beforehand. In these checks alone, a cell with any polar distortion counts as having a 1/ε of 0, since none of the measured crystals is ferroelectric.", "1/ε of titanates and KTaO₃ at room temperature, in r²SCAN+rVV10, PBEsol and the LDA: 5 values are off by a mean 46%, 61% and 32%, or with signs −43%, −61% and −12% (mark 20%). That misses. Scored again afterwards, with each polar cell's own permittivity: 5 values are off by a mean 36%, 42% and 32%, or with signs −33%, −41% and −12%.", "1/ε of rutile, titanates and BaZrO₃ under 50 K, in r²SCAN+rVV10, PBEsol and the LDA: 6 values are off by a mean 32%, 49% and 31%, or with signs −27%, −49% and −2.7% (mark 20%). That misses.", "1/ε between undoped oxides or their axes, in r²SCAN+rVV10, PBEsol and the LDA: 20 changes are off by 23%, 24% and 26% of their mean size (mark 50%); the sign is right in 20, 20 and 20 of 20 (mark 80%). That passes. Scored again afterwards, with each polar cell's own permittivity: 20 changes are off by 24%, 26% and 26% of their mean size; the sign is right in 20, 19 and 20 of 20.", "Whether a crystal, alloy or strained film is ferroelectric when cold, in r²SCAN+rVV10, PBEsol and the LDA: it's right in 17, 15 and 17 of 19 (mark 80%). That passes.", "SrTiO₃'s permittivity between ±1 MV/cm at room temperature, from a fit that is probably extrapolated, and which of two directions in rutile a field lowers more, in r²SCAN+rVV10, PBEsol and the LDA: 1 value is off by 39%, 54% and 17%, or with signs 39%, 54% and 17% (mark 30%); the sign is right in 1, 1 and 1 of 1 (mark 100%). That misses.", "Undoped oxides' soft modes at room temperature, in r²SCAN+rVV10, PBEsol and the LDA: 11 values are off by a mean 17%, 27% and 15%, or with signs −14%, −27% and −9% (mark 15%). That misses.", "Undoped oxides' lattice constants at room temperature, in r²SCAN+rVV10, PBEsol and the LDA: 12 values are off by a mean 0.2%, 0.3% and 1.2%, or with signs −0.2%, −0.3% and −1.2% (mark 0.5%). That passes.", "Undoped oxides' optical permittivity, which for the first method is PBEsol's on its structure, in r²SCAN+rVV10, PBEsol and the LDA: 7 values are off by a mean 15%, 16% and 15%, or with signs 15%, 16% and 15% (mark 10%). That misses.", "Undoped oxides' gaps, mostly optical ones, in HSE06, the dielectric-dependent hybrid, r²SCAN+rVV10, PBEsol and the LDA: 18 values are off by a mean 8%, 6%, 29%, 42% and 40%, or with signs −2.6%, 3.0%, −29%, −42% and −40% (mark 10%); 11 changes are off by 38%, 20%, 38%, 48% and 43% of their mean size (mark 50%); the sign is right in 10, 11, 10, 9 and 10 of 11 (mark 80%). That passes.", "No superlattice has a check against measurements.", "Undoped SrTiO₃ is slightly ferroelectric here in r²SCAN+rVV10 and PBEsol, but not in the LDA, so a change that undoes this can raise its permittivity. The real crystal isn't polar even when cold, because of its ions' quantum motion, which is left out here.", "A ferroelectric cell's permittivity is that of one frozen domain. So a dopant or strain that makes it more polar can lower it here, and yet raise it at room temperature, by bringing the Curie point nearer. No such permittivity has a check against measurements.", "A finer k-mesh moved a soft mode's force constant by up to 0.1 eV/Å² in rutile, anatase and SrTiO₃, which is about 3% of a permittivity of 100, and 30% of one of 1,000. Equivalent axes can differ by as much. Four cases were repeated whole on finer meshes, which moved their gaps by under 1%.", "In the first 63 repeats in Quantum ESPRESSO, with other potentials, PBEsol's 1/ε differed by a median 3%. Soft crystals differed more: KTaO₃'s permittivity was about 330 here and 2,500 there, and BaO's 109 and 75.", "The learned potential slightly favours polar forms. Of the first 135 cells that were searched again from another seed, two ended lower, by 1 and 4 meV per formula unit. "], "doubts": ["Some of these results are doubtful; see the notes after them."], "static_permittivity_normal_to_the_layers": {"r²SCAN+rVV10": 58.3}, "static_permittivity_along_a_b_c": {"r²SCAN+rVV10": [49.9, 52.8, 26.1]}, "mean_static_permittivity": {"r²SCAN+rVV10": 42.9}, "principal_static_permittivities": {"r²SCAN+rVV10": [26.1, 44.2, 58.4]}, "normal to the layers": {"static_permittivity's_numerical_range": {"r²SCAN+rVV10": [55.9, 61.1]}, "permittivity_between_fields_of_±1_MV_per_cm": {"r²SCAN+rVV10": 58.2}, "polarisation_gained_in_each_field_uC_per_cm2": {"r²SCAN+rVV10": [5.06, 5.06]}, "energy_stored_in_each_field_J_per_cm3": {"r²SCAN+rVV10": [2.53, 2.53]}}, "soft_mode_along_a_b_c_per_cm": {"r²SCAN+rVV10": [139, 91, 144]}, "its_share_of_the_ions'_permittivity": {"r²SCAN+rVV10": [0.18, 0.13, 0.32]}, "gap_eV": {"r²SCAN+rVV10": 3.24, "HSE06": 4.4, "dielectric-dependent hybrid": 4.65}, "dielectric-dependent_hybrid's_share_of_exact_exchange": 0.197, "space_group": {"r²SCAN+rVV10": "P2_1, with a polar distortion", "PBEsol": "P2_1, with a polar distortion", "LDA": "P2_1, with a polar distortion"}, "a_b_c_A": {"r²SCAN+rVV10": [3.991, 3.987, 4.07]}, "angles_deg": {"r²SCAN+rVV10": [90.0, 90.0, 90.1]}, "volume_per_formula_unit_A3": {"r²SCAN+rVV10": 64.76}, "mean_polar_shift_of_Ti_along_a_b_c_A": {"r²SCAN+rVV10": [0.0, 0.0, 0.195]}, "polarisation_of_the_ions'_shifts_by_formal_charges_uC_per_cm2": {"r²SCAN+rVV10": 15.7}, "mean_angle_at_the_anions_that_join_octahedra_deg": {"r²SCAN+rVV10": 161.7}, "what_explains_them_in_r²SCAN+rVV10": {"by_element": {"Sr": {"mean_bond_A": 2.717, "shortest_bond_A": 2.508, "coordination": 9.3, "largest_shift_A": 0.13}, "Zr": {"mean_bond_A": 2.077, "shortest_bond_A": 2.052, "coordination": 6.0, "largest_shift_A": 0.04}, "Ti": {"mean_bond_A": 1.932, "shortest_bond_A": 1.815, "coordination": 5.2, "largest_shift_A": 0.2}, "O": {"largest_shift_A": 0.35}}, "framework's_bonds": {"ideal": 48, "lost": 0, "new": 0}, "valence_edge": {"over_the_mean_potential_at_the_oxygen_cores_eV": 121.88, "elements'_shares": {"O": 0.96}}, "conduction_edge": {"over_the_mean_potential_at_the_oxygen_cores_eV": 125.12, "elements'_shares": {"Ti": 0.74, "Zr": 0.18}}}, "changes": {"from": "perovskite SrTiO₃, stress-free", "1000 over the mean static permittivity": {"r²SCAN+rVV10": 21.8, "methods_agree_on_the_sign": "yes"}, "the gap, in eV": {"r²SCAN+rVV10": 0.86, "HSE06": 0.91, "dielectric-dependent hybrid": 1.23, "methods_agree_on_the_sign": "yes"}}, "a_further_search": "A search three times as long as the first, from another seed, ended no more than 0.5 meV per formula unit lower in PBEsol.", "r²SCAN+rVV10_structure": {"cell_A": [[7.982, -0.009, 0.0], [-0.009, 7.974, 0.0], [0.0, 0.0, 8.139]], "fractional_positions": {"Sr": "0.9977 0.9887 0.0049; 0.0023 0.0113 0.5049; 0.9891 0.4935 0.0053; 0.0109 0.5065 0.5053; 0.4891 0.9935 0.0053; 0.5109 0.0065 0.5053; 0.4977 0.4887 0.0049; 0.5023 0.5113 0.5049", "Zr": "0.2505 0.2508 0.2501; 0.2495 0.2492 0.7501; 0.7505 0.7508 0.2501; 0.7495 0.7492 0.7501", "Ti": "0.2476 0.7536 0.2691; 0.2524 0.7464 0.7691; 0.7476 0.2536 0.2691; 0.7524 0.2464 0.7691", "O": "0.2237 0.2850 0.9984; 0.9921 0.2730 0.2759; 0.2311 0.9922 0.2137; 0.2763 0.2150 0.4984; 0.9912 0.2698 0.7154; 0.2279 0.9907 0.7783; 0.2824 0.7224 0.9890; 0.0088 0.7302 0.2154; 0.2721 0.5093 0.2783; 0.2176 0.7776 0.4890; 0.0079 0.7270 0.7759; 0.2689 0.5078 0.7137; 0.7824 0.2224 0.9890; 0.5088 0.2302 0.2154; 0.7721 0.0093 0.2783; 0.7176 0.2776 0.4890; 0.5079 0.2270 0.7759; 0.7689 0.0078 0.7137; 0.7237 0.7850 0.9984; 0.4921 0.7730 0.2759; 0.7311 0.4922 0.2137; 0.7763 0.7150 0.4984; 0.4912 0.7698 0.7154; 0.7279 0.4907 0.7783"}}, "notes_on_the_results": {"doubts": ["In r²SCAN+rVV10, PBEsol and the LDA the cell is polar, so its permittivity may be a frozen ferroelectric's, and far from that at room temperature."]}, "run_times": ["a search with the learned potential PET-MAD, 4 runs (20 to 40 atoms): 70 to 417 s each on 16 vCPUs (AMD EPYC).", "PBEsol relaxation in VASP, 11 runs (40 atoms): 305 to 1,272 s each on 32 vCPUs (AMD EPYC, Intel Xeon).", "PBEsol forces on displaced atoms in VASP, 4 runs (40 atoms): 1,740 to 2,394 s each on 32 vCPUs (AMD EPYC).", "r²SCAN+rVV10 relaxation in VASP (40 atoms): 1,273 s on 32 vCPUs (AMD EPYC).", "PBEsol permittivity and Born charges by perturbation theory in VASP, 2 runs (40 atoms): 2,019 to 2,411 s each on 32 vCPUs (AMD EPYC).", "r²SCAN+rVV10 forces on displaced atoms in VASP, 6 runs (40 atoms): 989 to 2,572 s each on 32 vCPUs (AMD EPYC, Intel Xeon).", "r²SCAN+rVV10 relaxation under constant forces in VASP (40 atoms): 1,850 s on 32 vCPUs (AMD EPYC).", "r²SCAN+rVV10 levels on a fine mesh in VASP (40 atoms): 710 s on 32 vCPUs (Intel Xeon).", "PBEsol relaxation under constant forces in VASP (40 atoms): 276 s on 32 vCPUs (Intel Xeon).", "PBEsol levels on a fine mesh in VASP, 2 runs (40 atoms): 749 to 850 s each on 32 vCPUs (AMD EPYC).", "LDA relaxation in VASP (40 atoms): 405 s on 32 vCPUs (AMD EPYC).", "LDA forces on displaced atoms in VASP, 2 runs (40 atoms): 289 to 1,766 s each on 32 vCPUs (AMD EPYC).", "LDA permittivity and Born charges by perturbation theory in VASP (40 atoms): 3,116 s on 32 vCPUs (Intel Xeon).", "LDA relaxation under constant forces in VASP (40 atoms): 307 s on 32 vCPUs (AMD EPYC).", "LDA levels on a fine mesh in VASP (40 atoms): 401 s on 32 vCPUs (Intel Xeon).", "HSE06 single point in VASP, 3 runs (20 to 40 atoms): 371 to 1,110 s each on 32 vCPUs (AMD EPYC).", "dielectric-dependent hybrid single point in VASP (40 atoms): 920 s on 32 vCPUs (AMD EPYC).", "PBEsol relaxation in VASP, 4 runs (20 atoms): 110 to 316 s each on 16 vCPUs (AMD EPYC).", "PBEsol forces on displaced atoms in VASP, 4 runs (20 atoms): 511 to 1,289 s each on 16 vCPUs (AMD EPYC, Intel Xeon).", "r²SCAN+rVV10 relaxation in VASP, 3 runs (20 atoms): 293 to 1,237 s each on 16 vCPUs (AMD EPYC).", "PBEsol permittivity and Born charges by perturbation theory in VASP, 2 runs (20 atoms): 721 to 1,308 s each on 16 vCPUs (AMD EPYC).", "r²SCAN+rVV10 forces on displaced atoms in VASP, 5 runs (20 atoms): 593 to 840 s each on 16 vCPUs (AMD EPYC, Intel Xeon).", "LDA relaxation in VASP, 2 runs (20 atoms): 265 to 856 s each on 16 vCPUs (AMD EPYC).", "LDA forces on displaced atoms in VASP, 4 runs (20 atoms): 135 to 689 s each on 16 vCPUs (AMD EPYC).", "PBEsol levels on a fine mesh in VASP, 2 runs (20 atoms): 176 to 223 s each on 16 vCPUs (AMD EPYC)."]}